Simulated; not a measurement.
{"formula": "V2Cr4Al3C3", "space_group": "C2/c", "property": "relaxed structure and formation energy", "method": {"name": "r²SCAN", "program": "dft", "known_error": "On magnetic metals in our tests, it missed measured formation enthalpies by 0.08 eV per atom and volumes by 2% on average. Its competing phases and elements may have used any of our builds. Put on one zero, their energies agreed within 0.13 meV per atom in nine of ten, but about one magnetic run in fifty ended in another state."}, "notes": ["A learned potential took the relaxation's first steps, and DFT finished it. No distortion of lower symmetry was looked for, except any that an order of spins or orbitals brings, so the crystal may be unstable against one.", "The hull is built from a list of measured and predicted phases of these elements, in the same method. Most of those were relaxed by a learned potential and then loosely by DFT, which in a few left the potential's cell as it was.", "In our tests the cohesive energies of 22 transition metals missed by 0.4 eV per atom on average, and a compound carries its elements' errors in proportion.", "The states at the Fermi level are averaged over about 0.1 eV.", "A label such as Cr1 counts that element's sites, in the structure's order.", "The formation energy is relative to bcc V, antiferromagnetic bcc Cr, fcc Al and graphite.", "Our list of phases has no other structure of this formula, so none was compared.", "r²SCAN puts the magnetic metals Cr, Fe and Co too low in energy beside many of their compounds, so one that has been made can seem unstable, most of all where that element is among its competing phases. In our tests, the formation energies of CoSb, Co₂P, Zr₂Co, HfCo₂, FeGe, FeSi and Cr₃Si lay about 0.1 to 0.2 eV per atom above measured ones, but those of Pt's alloys with Cr or Fe (CrPt₃, FePt, FePt₃ and Fe₃Pt) lay about as far below.", "r²SCAN can give a metal moments that are too large, or that the real one lacks, and can choose the wrong order."], "values": {"formation_energy_eV_per_atom": -0.28, "energy_above_hull_meV_per_atom": 51, "cohesive_energy_eV_per_atom": 5.02, "band_gap_eV": 0.0, "states_at_fermi_level_per_eV_per_atom": 0.6, "unenhanced_sommerfeld_coefficient_mJ_per_K2_per_mol_of_atoms": 1.41, "density_g_per_cm3": 5.15, "volume_Å3_per_atom": 11.47, "magnetic_order": "antiferromagnetic", "kind_of_order_is_decided_in_this_method": true, "net_moment_μB_per_formula_unit": 0.0, "dimensions_of_bonding": 3, "is_polar": false, "nearest_neighbours_Å": {"Cr–C": 1.97, "V–C": 1.99, "Cr–Al": 2.68}, "neighbours": {"V": "3 C (1 at 1.99 and 2 at 2.00 Å), 3 Al at 2.72 Å, 8 Cr (2 at 2.76, 2 at 2.86 and 4 at 2.87 Å) and 1 V at 2.79 Å", "Cr1 and Cr2": "3 C at 1.97 to 1.99 Å, 3 Al at 2.68 to 2.69 Å, 5 Cr at 2.73 to 2.87 Å and 4 V at 2.76 to 2.87 Å", "Al1 and Al2": "4 Cr at 2.68 to 2.69 Å, 2 V at 2.72 Å and 6 Al at 2.81 to 2.97 Å [anticuboctahedron]", "C1 and C2": "4 Cr at 1.97 to 1.99 Å and 2 V at 1.99 to 2.00 Å [CCr₄V₂ octahedron]"}, "lowest_mixture_of_other_formulas": [{"formula": "VCr2AlC2", "space_group": "P6_3/mmc", "share_of_atoms": 0.543, "formation_energy_eV_per_atom": -0.304, "structure_is_from": "our own calculations"}, {"formula": "CrAl", "space_group": "Pm-3m", "share_of_atoms": 0.304, "formation_energy_eV_per_atom": -0.232, "structure_is_by_analogy": true}, {"formula": "V6C5", "space_group": "P3_112", "share_of_atoms": 0.14, "formation_energy_eV_per_atom": -0.662, "structure_is_from": "the Materials Project"}, {"formula": "Al4C3", "space_group": "R-3m", "share_of_atoms": 0.013, "formation_energy_eV_per_atom": -0.22, "structure_is_from": "the Materials Project"}], "energy_above_that_mixture_meV_per_atom": 51}, "structure": {"cell": {"a": 8.604, "b": 4.966, "c": 13.208, "beta": 102.61}, "sites": [["V", "8f", 0.0547, 0.0841, 0.9134], ["Cr", "8f", 0.1114, 0.4174, 0.0845], ["Cr", "8f", 0.2215, 0.4162, 0.4156], ["Al", "4e", 0, 0.5706, 0.25], ["Al", "8f", 0.1726, 0.0891, 0.2499], ["C", "4c", 0.25, 0.25, 0], ["C", "8f", 0.0837, 0.2511, 0.4999]], "relaxed_in": "r²SCAN", "before_relaxation": {"source": "a calculated one from the Open Quantum Materials Database", "space_group": "C2/c", "cell": {"a": 8.622, "b": 4.978, "c": 13.077, "beta": 102.68}, "sites": [["V", "8f", 0.0537, 0.0832, 0.9112], ["Cr", "8f", 0.1108, 0.4164, 0.0828], ["Cr", "8f", 0.2226, 0.4166, 0.4172], ["Al", "4e", 0, 0.5633, 0.25], ["Al", "8f", 0.1768, 0.0939, 0.2499], ["C", "4c", 0.25, 0.25, 0], ["C", "8f", 0.0835, 0.2504, 0.5]]}}, "notes_on_the_results": {"notes": ["Through its 3 C, V shares edges with 1 V and 2 Cr, and corners with 1 V (V–C–V 180°) and 8 Cr. Through its 3 C, each Cr shares edges with 1 V and 2 Cr, and corners with 4 V and 5 Cr (Cr–C–Cr 93 to 180°). That count leaves out Al."]}, "run_times": {"relaxation_and_ground_state": ["The learned potential PET-OMat, first guess at the structure, which DFT may not use (24 atoms): 9 s on 4 vCPUs (AMD EPYC).", "r²SCAN single point (24 atoms, 36 k-points, spin-polarised): 31 s on 4 vCPUs (AMD EPYC).", "r²SCAN single point, 60 runs: from 12 s (24 atoms, 192 k-points, light settings) to 2.6 min (24 atoms, 192 k-points, spin-polarised, light settings) on 16 vCPUs (AMD EPYC), summing to 66 min.", "r²SCAN relaxation, 7 runs (spin-polarised): from 49 s (24 atoms, 160 k-points, 7 steps) to 5.4 min (24 atoms, 192 k-points, 13 steps) on 16 vCPUs (AMD EPYC), summing to 14 min.", "r²SCAN single point, 3 runs (24 atoms, 192 k-points, spin-polarised, light settings): 58 s to 2.0 min each on 16 vCPUs (AMD EPYC), summing to 4.4 min.", "r²SCAN single point (24 atoms, 192 k-points, spin-polarised, light settings): 4.3 min on 32 vCPUs (AMD EPYC).", "r²SCAN single point, with its SCF unconverged (24 atoms, 192 k-points, spin-polarised, light settings): 9.4 min on 16 vCPUs (AMD EPYC).", "r²SCAN single point with band energies (24 atoms, 336 k-points, bands at 265 k-points, spin-polarised): 3.5 min on 16 vCPUs (AMD EPYC).", "Together these used 28 vCPU-hours."]}}